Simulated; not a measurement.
{"formula": "Ca2MgRuO6", "space_group": "P2_1/c", "property": "plasma frequency and Fermi velocity", "method": {"name": "r²SCAN", "program": "The DFT code and BoltzTraP2 26.3.1", "known_error": "In our tests on 28 metals, its plasma frequencies missed the measured ones by 13% in the median and were mostly too high, most of all in the magnets Fe and FeSn, at 1.7 and 2.6 times the measured."}, "notes": ["BoltzTraP2 interpolated the bands from 660 irreducible k-points. The sums over the Fermi surface are at 300 K, without spin–orbit coupling. The plasma frequency is Drude's, unscreened. All electrons are taken to have one mean free path λ, which isn't calculated. Correlations that make electrons heavier are left out.", "These are the figures of the magnetic order that is given, and can change much with that order.", "The remaining notes are on the crystal's structure and ground state.", "Without a U, r²SCAN can turn an insulating oxide or halide with moments into a metal.", "r²SCAN can give a metal moments that are too large, or that the real one lacks, and can choose the wrong order."], "caution": "The crystal's structure or ground state is in some doubt; see the notes after the results.", "values": {"plasma_frequency_eV": 0.99, "rms_fermi_velocity_1e5_m_per_s": 0.98, "resistivity_times_mean_free_path_1e-16_ohm_m2": 55.8, "lowest_plasma_frequency_eV": 0.88, "highest_plasma_frequency_eV": 1.1, "resistivity_times_mean_free_path_along_best_axis_1e-16_ohm_m2": 48.0, "resistivity_times_mean_free_path_along_worst_axis_1e-16_ohm_m2": 70.5, "spin_polarisation_of_current_percent": 100}, "structure": {"cell": {"a": 5.368, "b": 5.527, "c": 9.341, "beta": 125.1}, "sites": [["Ca", "4e", 0.2609, 0.0545, 0.7483], ["Mg", "2a", 0, 0, 0], ["Ru", "2d", 0.5, 0, 0.5], ["O", "4e", 0.1716, 0.0244, 0.2586], ["O", "4e", 0.2563, 0.6962, 0.0446], ["O", "4e", 0.3559, 0.2148, 0.0472]], "relaxed_in": "r²SCAN", "starting_structure": "a calculated one from the Alexandria database"}, "ground_state": {"method": "r²SCAN", "program": "dft", "energy_above_hull_meV_per_atom": 0, "magnetic_order": "ferromagnetic"}, "notes_on_the_results": {"notes": ["The plasma frequency is 1.10 eV along b, 0.98 at 4° from a and 0.88 at 4° from the normal to the ab plane, with a root mean square of 0.99.", "The resistivity times λ is 48.0 × 10⁻¹⁶ Ω m² along b, 53.4 along a and 70.5 normal to the ab plane, with a harmonic mean of 55.8.", "The mean plasma frequency is 0.99 eV for the majority spin and 0.00 eV for the minority spin, which add in squares. In these sums the two spins have 0.45 and 0.00 states per eV and atom. With one relaxation time, the current's spin polarisation is 100%, in favour of the majority spin.", "The remaining notes are on the crystal's structure and ground state.", "The ground state leaves out spin–orbit coupling, which is strong on Ru, and can change or remove the moments, and with them the order and any gap."]}, "run_times": {"this_property": ["r²SCAN single point with band energies, 6 runs (20 atoms, 480 k-points, spin-polarised): from 51 s (bands at 102 k-points) to 68 s (bands at 330 k-points) on 16 vCPUs (AMD EPYC), summing to 6.0 min.", "BoltzTraP2, band interpolation and Boltzmann transport, 3 runs (20 atoms, 6 bands): from 2 s (102 irreducible k-points) to 4 s (660 irreducible k-points) on 4 vCPUs (AMD EPYC), summing to 9 s.", "Together these used 97 vCPU-minutes."]}}